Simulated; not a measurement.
{"formula": "Ba2ZnS3", "space_group": "Pnma", "property": "surface energy and band edges", "of": {"face": "(0 0 1)", "termination": "Ba, with S at 0.90 Å beneath it as cut"}, "method": {"name": "r²SCAN+rVV10 on a slab, with HSE06 for the band edges that are marked so", "program": "dft", "known_error": "In our tests on ten faces, ionisation energies were on average 0.4 eV off in HSE06 and 0.8 in r²SCAN, and up to 1.1 and 1.7 too low (MgO), and seven faces' affinities 0.3 and 0.4 eV off on average, and up to 0.9 and 1.2; the surface energy is untested."}, "notes": ["Those differ slightly, which adds to the error of any difference between the runs, and can by itself fail a check.", "The cut isn't flat, but goes round some atoms.", "The cut breaks 15.9 Ba–S (3.19 to 3.24 Å) bonds per nm², for the two new faces together.", "The slab is bare and stoichiometric. A learned potential (PET-OMat) chose its cut and starting positions, from which r²SCAN+rVV10 relaxed it, with its middle held. A reconstruction may have been missed.", "The remaining notes are on the crystal's structure and ground state.", "The gap in r²SCAN+rVV10 is typically 20 to 30% too narrow, by our tests."], "values": {"surface_energy_J_per_m2": 0.74, "ionisation_energy_eV": 3.32, "electron_affinity_eV": 1.03, "ionisation_energy_hse06_eV": 3.67, "electron_affinity_hse06_eV": 0.75, "gap_at_face_eV": 2.28, "tensile_surface_stress_averaged_over_directions_N_per_m": -0.3, "outer_atoms_move_out_from_slab_middle_A": {"Ba": -0.41}}, "structure": {"cell": {"a": 12.024, "b": 4.188, "c": 12.596}, "sites": [["Ba", "4c", 0.0114, 0.25, 0.1741], ["Ba", "4c", 0.1732, 0.25, 0.5184], ["Zn", "4c", 0.2551, 0.25, 0.804], ["S", "4c", 0.1354, 0.25, 0.9474], ["S", "4c", 0.2759, 0.25, 0.2091], ["S", "4c", 0.44, 0.25, 0.8602]], "relaxed_in": "r²SCAN+rVV10", "starting_structure": "a measured one from the Crystallography Open Database", "slab": {"atoms": 48, "thickness_A": 25.2, "surface_cell": {"a": 4.19, "b": 12.02, "gamma": 90.0}}}, "ground_state": {"method": "r²SCAN+rVV10", "program": "dft", "energy_above_hull_meV_per_atom": 0, "magnetic_order": "none"}, "run_times": {"this_property": ["The learned potential PET-OMat, first guess at the structure, which DFT may not use (24 atoms): 7 s on 4 vCPUs (Intel Xeon).", "The learned potential PET-OMat, screening and relaxations of candidate slabs, 3 runs (at most 128 atoms): from 30 s (1 face) to 3.5 min (14 faces) on 16 vCPUs (Intel Xeon), summing to 4.9 min.", "r²SCAN+rVV10 relaxation in a fixed cell, 8 runs (cell with vacuum): from 20 s (24 atoms, 8 k-points, 5 steps) to 2.1 min (48 atoms, 8 k-points, 5 steps) on 16 vCPUs, summing to 8.1 min.", "r²SCAN+rVV10 single point, 9 runs: from 14 s (24 atoms, 36 k-points) to 2.7 min (144 atoms, 4 k-points, cell with vacuum) on 16 vCPUs (AMD EPYC), summing to 7.3 min.", "r²SCAN+rVV10 single point, 6 runs (24 atoms): from 16 s (3 k-points, cell with vacuum) to 51 s (10 k-points, cell with vacuum) on 4 vCPUs (AMD EPYC), summing to 2.6 min.", "r²SCAN+rVV10 single point with band energies, 4 runs (cell with vacuum): from 67 s (48 atoms, 10 k-points, bands at 21 k-points) to 18 min (144 atoms, 4 k-points, bands at 12 k-points) on 16 vCPUs, summing to 22 min.", "r²SCAN+rVV10 single point with band energies, 2 runs (24 atoms, bands at 1 k-point): 18 s (12 k-points) and 27 s (24 k-points) on 4 vCPUs (AMD EPYC).", "HSE06 single point (24 atoms, 24 k-points): 36 s on 32 vCPUs (AMD EPYC).", "HSE06 single point (96 atoms, 1 k-point, cell with vacuum): 13 min on 32 vCPUs (AMD EPYC).", "HSE06 single point, 3 runs (24 atoms, 3 k-points, cell with vacuum): 1.8 to 2.3 min each on 16 vCPUs (AMD EPYC), summing to 6.0 min.", "Together these used 20 vCPU-hours.", "These runs were for 4 cuts of its faces together."]}}